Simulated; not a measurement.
{"formula": "GaAlO3", "space_group": "Pna2_1", "property": "Seebeck coefficient against doping and temperature", "of": {"carriers": "holes"}, "method": {"name": "Boltzmann equation at a constant relaxation time, on r²SCAN's bands with spin–orbit coupling", "program": "The DFT code and BoltzTraP2 26.3.1", "known_error": "In our only tests with gaps over 1 eV in r²SCAN, on three oxides and TiCoSb, whose gaps reach 2.2 eV, it fell short of all 14 measured coefficients, typically by a third. Our checks add no k-points between the lines that a note describes, so a value can occasionally be off by several times what they show, above all where many bands cross near an edge, as in a supercell."}, "notes": ["Each mass is that of one parabolic band with as many holes and the same conductivity or Seebeck coefficient.", "The values without an axis are for grains of all orientations side by side.", "While one sign of carrier conducts, the coefficient depends on how the relaxation time changes with energy, and not on its length. The second set of values has scattering in proportion to the density of states, which in doped crystals missed measurements by more, nearly always falling short, and sometimes had the wrong sign.", "Doping only moves the Fermi level in the static crystal's bands, which is crude at 10²¹ per cm³. Phonon drag and polarons are left out, and whether the crystal can be so doped or so heated isn't calculated.", "The remaining notes are on the crystal's structure and ground state.", "The gap in r²SCAN is typically 20 to 30% too narrow, by our tests."], "caution": "Some of these results are doubtful; see the notes after them.", "values": {"net_doping_per_cm3": [1e+18, 1e+19, 1e+20, 1e+21], "seebeck_coefficient_microvolt_per_K": {"300 K": [794, 596, 398, 198], "600 K": [839, 641, 442, 243], "900 K": [871, 672, 474, 275]}, "seebeck_coefficient_with_scattering_by_density_of_states_microvolt_per_K": {"300 K": [780, 582, 383, 184], "600 K": [845, 646, 448, 251], "900 K": [893, 695, 497, 300]}, "seebeck_coefficient_by_axis_microvolt_per_K": {"a": {"300 K": [776, 578, 379, 178], "600 K": [826, 628, 429, 230], "900 K": [862, 664, 466, 268]}, "b": {"300 K": [859, 660, 462, 264], "600 K": [896, 697, 499, 298], "900 K": [906, 708, 509, 309]}, "c": {"300 K": [788, 590, 391, 190], "600 K": [824, 626, 427, 226], "900 K": [857, 659, 460, 261]}}, "conductivity_over_relaxation_time_1e18_per_ohm_m_s": {"300 K": [0.0031, 0.03, 0.3, 2.8], "600 K": [0.002, 0.02, 0.2, 1.9], "900 K": [0.0015, 0.015, 0.15, 1.4]}, "conductivity_over_relaxation_time_by_axis_1e18_per_ohm_m_s": {"a": {"300 K": [0.0019, 0.019, 0.19, 1.7], "600 K": [0.0011, 0.011, 0.11, 0.98], "900 K": [0.00077, 0.0077, 0.076, 0.72]}, "b": {"300 K": [0.0011, 0.011, 0.11, 1.2], "600 K": [0.0012, 0.012, 0.12, 1.2], "900 K": [0.0011, 0.011, 0.11, 1.1]}, "c": {"300 K": [0.0062, 0.061, 0.61, 5.7], "600 K": [0.0036, 0.036, 0.36, 3.4], "900 K": [0.0026, 0.026, 0.26, 2.4]}}, "fermi_level_below_the_valence_band_top_eV": {"300 K": [-0.19, -0.13, -0.07, -0.01], "600 K": [-0.43, -0.31, -0.19, -0.07], "900 K": [-0.68, -0.5, -0.32, -0.14]}, "conductivity_mass_in_electron_masses": {"300 K": [9.2, 9.2, 9.3, 9.9], "600 K": [14, 14, 14, 15], "900 K": [19, 19, 19, 20]}, "seebeck_mass_in_electron_masses": {"300 K": [10, 10, 10, 9.4], "600 K": [7.3, 7.3, 7.2, 6.9], "900 K": [6.2, 6.2, 6.2, 6.0]}, "highest_power_factor_over_relaxation_time_1e10_W_per_m_K2_s": {"300 K": 11, "600 K": 11, "900 K": 11}, "doping_at_that_power_factor_per_cm3": {"300 K": 1e+21, "600 K": 1e+21, "900 K": 1e+21}, "seebeck_coefficient_at_that_power_factor_microvolt_per_K": {"300 K": 198, "600 K": 243, "900 K": 275}, "gap_of_these_bands_eV": 4.17}, "structure": {"cell": {"a": 4.94, "b": 8.513, "c": 9.063}, "sites": [["Ga", "4a", 0.1811, 0.1495, 0], ["Ga", "4a", 0.1848, 0.8421, 0.1862], ["Al", "4a", 0.1787, 0.4659, 0.2016], ["Al", "4a", 0.1888, 0.1576, 0.4093], ["O", "4a", 0.0175, 0.6793, 0.0592], ["O", "4a", 0.0301, 0.3359, 0.0597], ["O", "4a", 0.0372, 0.0126, 0.5605], ["O", "4a", 0.1491, 0.8308, 0.8223], ["O", "4a", 0.1511, 0.5073, 0.7909], ["O", "4a", 0.1685, 0.155, 0.7954]], "relaxed_in": "r²SCAN", "starting_structure": "a calculated one from the Materials Project"}, "ground_state": {"method": "r²SCAN", "program": "dft", "energy_above_hull_meV_per_atom": 30, "magnetic_order": "none"}, "notes_on_the_results": {"notes": ["The holes are so heavy that they may hop rather than move in bands, which the calculation assumes.", "The bands have a gap of 4.17 eV, against a gap of 4.17 eV without spin–orbit coupling.", "Within 0.3 eV of their top, the valence bands have maxima at Γ (one valley), at the zone-boundary point k = (0, 0.5, 0) (one valley, 0.01 eV lower), at the zone-boundary point k = (0, 0, 0.5) (one valley, 0.05 eV lower), at the zone-boundary point k = (0, 0, 0.5) (one valley, 0.11 eV lower) and further off at other points. Here k is in the reciprocal axes of the conventional cell. Valleys with a barrier of under 15 meV between them count as one. Where two bands cross, the interpolation can make the crossing look like a valley.", "The sums count the calculated bands' states within 1.2 eV of the band edges, with BoltzTraP2's limit on the Fermi function's argument (fd._FD_XMAX) set to 60. For the second set, our script finds the mean squared velocity at each energy in bins of 0.005 meV, on up to eight randomly shifted k-meshes.", "BoltzTraP2 interpolated the bands from 281 k-points that symmetry leaves distinct, and misses further points near the edges by about 1 meV. The crystal's lattice planes lie up to 9.1 Å apart, so each k-point near a band edge was put on a line of 12 across the zone, at right angles to those planes. As a check, the sums were repeated with lines of half as many, and with a Fourier series that is smoother from one line to the next, each time with other random shifts. That changes the given tables of Seebeck coefficients and conductivities by 5% or less, with a coefficient's size taken as at least 86 μV/K and at most 500.", "The highest power factor is sought among the dopings of 10¹⁷ to 10²¹ per cm³ that give the coefficient the carriers' own sign, and leave the Fermi level within 0.5 eV of the gap. At 300, 600 and 900 K it is still rising at one of those limits."]}, "run_times": {"this_property": ["r²SCAN+SOC single point with band energies, 3 runs (40 atoms, 24 k-points): from 58 s (bands at 28 k-points) to 95 s (bands at 56 k-points) on 16 vCPUs (AMD EPYC), summing to 3.7 min.", "r²SCAN+SOC single point with band energies, 2 runs (40 atoms, 24 k-points, bands at 99 k-points): 5.2 to 6.5 min each on 16 vCPUs (Intel Xeon).", "BoltzTraP2, band interpolation and Boltzmann transport, 3 runs (40 atoms, 40 bands): from 38 s to 66 s (both of those: 281 irreducible k-points) on 4 vCPUs (AMD EPYC), summing to 2.6 min.", "BoltzTraP2, band interpolation and search for valleys (40 atoms, 40 bands, 89 irreducible k-points): 2 s on 4 vCPUs (Intel Xeon).", "Together these used 4.3 vCPU-hours."]}}